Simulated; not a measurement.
{"formula": "Ba2BiTaO6", "space_group": "R-3", "property": "relaxed structure and formation energy", "method": {"name": "r²SCAN", "program": "dft", "known_error": "On oxides and halides in our tests, it missed measured formation enthalpies by 0.07 eV per atom and volumes by 1% on average. Its competing phases and elements may have used any of our builds. Put on one zero, their energies agreed within 0.13 meV per atom in nine of ten, but about one magnetic run in fifty ended in another state."}, "notes": ["A learned potential took the relaxation's first steps, and DFT finished it. No distortion of lower symmetry was looked for, except any that an order of spins or orbitals brings, so the crystal may be unstable against one.", "The values with spin–orbit coupling rest on a further run, with no atom moved. All the others leave it out. In our tests on four compounds of Pb, formation energies lay 0.12 eV per atom below measured enthalpies on average without the coupling, and 0.03 below with it.", "The hull is built from a list of measured and predicted phases of these elements, in the same method. Most of those were relaxed by a learned potential and then loosely by DFT, which in a few left the potential's cell as it was.", "In our tests the cohesive energies of 22 transition metals missed by 0.4 eV per atom on average, and a compound carries its elements' errors in proportion.", "Without spin–orbit coupling, which lowers free atoms of Tl, Pb, Bi and Po, the cohesive energy is too high.", "The formation energy is relative to bcc Ba, rhombohedral Bi, bcc Ta and O₂ molecules.", "With spin–orbit coupling a gap in r²SCAN is usually too narrow, so it needn't be nearer the real one than the gap without."], "structure": {"cell": {"a": 6.094, "c": 14.717}, "sites": [["Ba", "6c", 0, 0, 0.2511], ["Bi", "3a", 0, 0, 0], ["Ta", "3b", 0, 0, 0.5], ["O", "18f", 0.03, 0.4618, 0.2445]], "relaxed_in": "r²SCAN", "before_relaxation": {"source": "a calculated one from the Materials Project", "space_group": "R-3", "cell": {"a": 6.151, "c": 14.869}, "sites": [["Ba", "6c", 0, 0, 0.2512], ["Bi", "3a", 0, 0, 0], ["Ta", "3b", 0, 0, 0.5], ["O", "18f", 0.03, 0.4634, 0.2445]]}}, "values": {"formation_energy_eV_per_atom": -2.77, "energy_above_hull_meV_per_atom": 10, "cohesive_energy_eV_per_atom": 5.91, "band_gap_eV": 2.91, "gap_is_direct": false, "least_direct_gap_eV": 2.94, "density_g_per_cm3": 8.01, "volume_Å3_per_atom": 15.78, "magnetic_order": "none", "formation_energy_with_spin_orbit_eV_per_atom": -2.717, "band_gap_with_spin_orbit_eV": 2.32, "least_direct_gap_with_spin_orbit_eV": 2.35, "dimensions_of_bonding": 3, "is_polar": false, "nearest_neighbours_Å": {"Ta–O": 2.0, "Bi–O": 2.34, "Ba–O": 2.73}, "neighbours": {"Ba": "12 O at 2.73 to 3.38 Å [distorted BaO₁₂ cuboctahedron]", "Bi": "6 O at 2.34 Å [BiO₆ octahedron]", "Ta": "6 O at 2.00 Å [TaO₆ octahedron]", "O": "1 Ta at 2.00 Å, 1 Bi at 2.34 Å (Ta–O–Bi 163°) and 4 Ba at 2.73 to 3.38 Å"}, "shortest_distances_of_other_pairs_Å": {"Ba–Ta": 3.66, "Ba–Bi": 3.7}, "lowest_mixture_of_other_formulas": [{"formula": "Ba5Ta4O15", "space_group": "P-3m1", "share_of_atoms": 0.6, "formation_energy_eV_per_atom": -3.315, "structure_is_from": "the Materials Project"}, {"formula": "Ba2Bi2O5", "space_group": "P2_1/c", "share_of_atoms": 0.225, "formation_energy_eV_per_atom": -2.091, "structure_is_from": "the Materials Project"}, {"formula": "BaBi2O4", "space_group": "C2/m", "share_of_atoms": 0.175, "formation_energy_eV_per_atom": -1.831, "structure_is_by_analogy": true}], "energy_above_that_mixture_meV_per_atom": 10}, "measured": ["Measured on Ba2TaBiO6 (R-3): band gap 3.2 eV (film, 40 nm, optical absorption)."], "notes_on_the_results": {"notes": ["Through its 12 O, Ba shares faces with 6 Ba, 4 Bi and 4 Ta, and corners with 12 Ba. Through its 6 O, Bi shares faces with 8 Ba, and corners with 6 Ta. Through its 6 O, Ta shares faces with 8 Ba, and corners with 6 Bi.", "Another structure of this formula, one from the Materials Project in space group C2/m, is level with the crystal, and has nearly the same volume.", "The relaxed crystal is itself among the listed phases, one from the Materials Project, and the Materials Project or the COD lists a sample in its space group.", "No moments survive from a start with parallel spins.", "The band gap is indirect, from the zone-boundary point k = (0, 0, 1.5) to the zone-boundary point k = (0.5, 0, 0.5). The least direct gap lies at the zone-boundary point k = (0.5, 0, 0.5). Here k is in the reciprocal axes of the conventional cell.", "Without spin–orbit coupling, a wide gap in r²SCAN of an oxide of Bi is typically within about 10% of the measured edge of absorption."]}, "run_times": {"relaxation_and_ground_state": ["The learned potential PET-MAD, first guess at the structure, which DFT may not use (10 atoms): 15 s on 4 vCPUs (AMD EPYC).", "r²SCAN single point, 3 runs (10 atoms): from 6 s (50 k-points) to 14 s (6×6×6 k-mesh) on 4 vCPUs (AMD EPYC), summing to 31 s.", "r²SCAN relaxation (10 atoms, 4×4×4 k-mesh, 5 steps): 13 s on 4 vCPUs (AMD EPYC).", "r²SCAN single point with band energies, 2 runs (10 atoms, 4×4×4 k-mesh): 8 s (bands at 34 k-points) and 12 s (bands at 80 k-points) on 4 vCPUs (AMD EPYC).", "r²SCAN+SOC single point with band energies (10 atoms, 50 k-points, bands at 7 k-points): 11 s on 4 vCPUs (AMD EPYC).", "r²SCAN+SOC single point with band energies (10 atoms, 50 k-points, with a search for the band edges over many further k-points): 8 s on 16 vCPUs (AMD EPYC).", "Together these used 8.1 vCPU-minutes."]}}